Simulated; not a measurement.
{"formula": "CsAg2I3", "space_group": "Pnma", "property": "lattice thermal conductivity", "of": {"temperature_K": 600}, "method": {"name": "the phonons' Boltzmann equation with three-phonon, four-phonon and isotope scattering, and wave-like tunnelling between branches, on forces from r²SCAN+rVV10", "program": "The DFT code, phono3py 4.13 and FourPhonon 1.3, with our own scripts for the force constants", "known_error": "In our tests near 300 K, some in PBEsol, crystals that were too anharmonic for this method or had imaginary modes came out at 0.3 to 4 times the measured value."}, "notes": ["An element's sites are numbered in the order in which the structure lists them.", "Wavevectors q are in the reciprocal axes of the conventional cell.", "The values leave out spin–orbit coupling.", "The remaining notes are on the crystal's structure and ground state.", "r²SCAN+rVV10 puts Cu's and Ag's filled d levels too high, so such a compound's gap is typically 1 to 2 eV too narrow, and can close.", "With spin–orbit coupling a gap in r²SCAN+rVV10 is usually too narrow, so it needn't be nearer the real one than the gap without."], "caution": "Some of these results are doubtful; see the notes after them.", "structure": {"cell": {"a": 13.632, "b": 5.891, "c": 11.509}, "sites": [["Cs", "4c", 0.1859, 0.25, 0.0364], ["Ag", "8d", 0.0072, 0.0012, 0.3302], ["I", "4c", 0.1185, 0.25, 0.5123], ["I", "4c", 0.3314, 0.25, 0.745], ["I", "4c", 0.4038, 0.25, 0.3379]], "relaxed_in": "r²SCAN+rVV10", "starting_structure": "a measured one from the Crystallography Open Database"}, "values": {"conductivity_W_per_m_K": null}, "ground_state": {"method": "r²SCAN+rVV10", "program": "dft", "energy_above_hull_meV_per_atom": 0, "magnetic_order": "none"}, "notes_on_the_results": {"notes": ["The conductivity isn't settled, since in displacements as large as thermal motion's at 600 K the cubic forces are 48.7% of the harmonic ones, and we trust force constants of the lattice at rest only up to 30%. The fitted force constants give no imaginary phonon.", "Its phonons' widths are on average 59.3% of their frequencies, counting none as over 100%, where we trust this perturbation theory only up to 8%. Without four-phonon scattering, whose calculated rates are unsure once they are so high, the mean width would be 27.5%. The solution itself came to 0.15 W/(m K), as a mean over directions. That and the figures below may be far off, and count as no values. In our tests, crystals that were too anharmonic mostly came out at 0.4 to 0.9 times their measured conductivities, but CuI at 4 times. The force constants were fitted to the forces in 58 randomly displaced supercells, with Born charges found by perturbation theory with r²SCAN.", "By direction, the solution came to 0.14 W/(m K) along a, 0.15 along b and 0.16 along c.", "The heat capacity is 1.07 MJ/(m³ K). In displacements as large as classical thermal motion's, the cubic forces are 49% of the harmonic ones. The strongest bonds set that figure, which says little of a loosely held atom. Over all the modes, most of which carry little heat, the phonons' widths are on average 59.3% of their frequencies, and would be 27.5% without four-phonon scattering. Four-phonon collisions make 43% of the scattering of those that carry the heat.", "Half of the heat is carried by phonons below 11 cm⁻¹, and nine tenths below 50, in a spectrum that reaches 149. Half is carried by free paths of over 2.6 nm, in modes that hold 0.36% of the heat capacity. Half is carried by phonons that are faster than 0.98 km/s, and half by those that live longer than 1.9 ps. These medians follow whichever modes still carry the heat, so more scattering can raise them.", "By frequency, in steps of 10 cm⁻¹ from zero, the shares of the heat are 42, 32, 8, 5, 4, 3, 1 and 1%, with 4% above 80. By branch, counted from the lowest at each wavevector, the first 6 carry 24, 29, 17, 2, 3 and 2%, and the other 66 together 23%.", "These are the 8 modes with the largest shares of the heat on this mesh of 275 wavevectors, each with its number of equivalent wavevectors, its frequency, speed and lifetime, and their joint share: branch 3 at q = (1/5, 0, 0), ×2, 8 cm⁻¹, 1.6 km/s, 8.4 ps, 4.9%; branch 2 at q = (0, 0, 1/5), ×2, 8 cm⁻¹, 1.3 km/s, 11 ps, 4.7%; branch 2 at q = (0, 1/11, 0), ×2, 7 cm⁻¹, 1.4 km/s, 9.7 ps, 4.1%; branch 2 at q = (1/5, 0, 1/5), ×4, 10 cm⁻¹, 1.2 km/s, 5.6 ps, 3.5%; branch 3 at q = (1/5, 1/11, 0), ×4, 15 cm⁻¹, 2.0 km/s, 1.8 ps, 2.9%; branch 1 at q = (1/5, 0, 0), ×2, 6 cm⁻¹, 1.1 km/s, 10 ps, 2.8%; branch 2 at q = (1/5, 0, 0), ×2, 6 cm⁻¹, 1.1 km/s, 10 ps, 2.8%; branch 3 at q = (0, 1/11, 0), ×2, 11 cm⁻¹, 2.1 km/s, 2.6 ps, 2.7%. The modes nearest Γ also stand for the longer waves that the mesh misses, so their shares, and those of the lowest frequencies, depend on the mesh. The four-phonon rates are sampled at random, so the lifetime and share of a mode that is scattered mostly that way can be far off.", "It would be 18% higher without four-phonon scattering, the same with one isotope of each element, and the same by relaxation times. Tunnelling between modes gives 83% of it, or 0.12 W/(m K), which is left out of the shares of the heat above. Our own correction for the longest sound waves, which phono3py's mesh samples poorly, gives 3% of the conductivity. In grains of 100 nm, whose walls scatter every phonon, it is 0.15 W/(m K), or 100% as much. That includes 0.12 W/(m K) of tunnelling, which was calculated again with the walls' scattering added to the modes' widths. Of the heat in those grains, tunnelling aside, half is carried below 12 cm⁻¹ and nine tenths below 52, and the lowest three branches carry 69%. With tunnelling, the conductivity within such a grain is 0.14 W/(m K) along a, 0.15 along b and 0.15 along c. Tunnelling isn't calculated again for the mean values without four-phonon scattering and with one isotope of each element, but is held at 0.12 W/(m K).", "By the fitted force constants, the lowest optical mode at Γ is 18 cm⁻¹, with 52% of its kinetic energy on Ag and 41% on I (20% on I2 and 12% on I1); and the lowest mode of the waves that double the cell, at q = (0, 1/2, 1/2), is 11 cm⁻¹, with 54% of its kinetic energy on I (32% on I3 and 14% on I2), 36% on Cs and 10% on Ag. Under 40 cm⁻¹ the fit can be off by tens of cm⁻¹, and can hide a weak instability. A mode can be low because its atoms are heavy, so these shares needn't show which atom is held most loosely.", "At 600 K its phonons are strongly damped. Heat then also shifts their frequencies, which is left out, and can change the value by a third or more.", "A separate calculation of its harmonic spectrum, by frozen waves, found no imaginary mode at its own wavevectors.", "The remaining notes are on the crystal's structure and ground state.", "The crystal's relaxation moved far from the starting structure.", "The ground state's band edges weren't searched for again with spin–orbit coupling, so its gap with that may be too wide."]}, "run_times": {"this_property": ["Drawing of randomly displaced supercells: 2 s on 4 vCPUs (AMD EPYC).", "r²SCAN+rVV10 single point, 62 runs: from 10 s (72 atoms, 1 k-point) to 75 s (120 atoms, 3 k-points) on 16 vCPUs, summing to 26 min.", "r²SCAN DFPT permittivity and Born charges with their ground state (24 atoms, 16 k-points, further k-points of its own for the field's response): 2.7 min on 16 vCPUs (Intel Xeon).", "phono3py and FourPhonon, phonon Boltzmann transport with three-phonon scattering and randomly sampled four-phonon processes, after a fit of force constants to given forces (24 atoms, 275 three-phonon q-points): 4.3 min on 16 vCPUs (AMD EPYC).", "Together these used 8.9 vCPU-hours."]}}